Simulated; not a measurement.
{"formula": "CuFeAsO6", "space_group": "C2/c", "property": "phonon spectrum", "method": {"name": "harmonic phonons by finite displacements in r²SCAN+U", "program": "The DFT code for the forces and phonopy 4.13 for the interpolation, with our own scripts for the force constants and sums", "known_error": "In our tests of r²SCAN on magnetic insulators, mostly with a U, the highest optical frequency at Γ, without any longitudinal shift, was typically 1% from the measured one and at worst 35% (17 crystals), and the entropy, which lacks the spins' part, up to 22% too low (4)."}, "notes": ["The force constants are from frozen waves at 6 distinct wavevectors, on a superlattice that is at least 9 Å across.", "The LO–TO splitting is from Born charges and ε∞ found by perturbation theory with PBEsol+U, on the crystal as relaxed in PBEsol+U, with a U of 7 eV on Cu and 3.5 eV on Fe, so the longitudinal modes and the highest frequency are less sure than the rest.", "The optical frequencies at Γ are without the shift of the longitudinal modes.", "On a superlattice under 10 Å across the displacements may be off by 5% or more, since it has few of the long waves on which they rest.", "The sums over the modes are given whether or not the crystal survives to each temperature, and leave out anharmonicity, thermal expansion and the spins' part.", "An instability between the calculated wavevectors could be missed, as could a weak one to a uniform strain.", "The Debye temperature is that of a Debye spectrum with the same mean frequency, and can lie far from the usual one, which rests on the sound waves.", "The dispersion's lines are in the reciprocal axes of the conventional cell, and run from Γ up to the wave that doubles the primitive cell. A point with * is interpolated, which is least sure for the lowest branches, and can make a real mode imaginary. At ζ = 0 the longitudinal modes have their shift for that direction. On a superlattice under 10 Å across, a low mode with * can be off by half or more, as one was in our test of HfVGe.", "Wavevectors q are in the reciprocal axes of the conventional cell. After ≡ comes the shortest equivalent one.", "The remaining notes are on the crystal's structure and ground state.", "r²SCAN binds monovalent Cu in oxides too weakly against divalent Cu and the metal, by about 0.1 eV for each Cu atom in our test against measurement. So it makes Cu₂O unstable against CuO and Cu, though the real one is stable.", "r²SCAN+U can choose the wrong magnetic order, or give one to a crystal that really has none."], "caution": "The crystal's structure or ground state is in some doubt; see the notes after the results.", "structure": {"cell": {"a": 4.893, "b": 8.159, "c": 8.883, "beta": 96.01}, "sites": [["Cu", "4a", 0, 0, 0], ["Fe", "4e", 0, 0.3303, 0.25], ["As", "4e", 0, 0.663, 0.25], ["O", "8f", 0.117, 0.4958, 0.1374], ["O", "8f", 0.1599, 0.185, 0.6351], ["O", "8f", 0.1684, 0.172, 0.1348]], "relaxed_in": "r²SCAN+U (U = 2.5 eV on Fe)", "starting_structure": "a calculated one from the Alexandria database"}, "values": {"has_imaginary_modes": false, "highest_frequency_cm-1": 718, "optical_frequencies_at_gamma_cm-1": [68, 82, 119, 126, 177, 178, 197, 202, 215, 220, 245, 254, 273, 297, 299, 323, 325, 357, 359, 360, 378, 394, 402, 403, 409, 412, 426, 498, 506, 506, 514, 518, 536, 541, 547, 557, 558, 560, 573, 587, 587, 615, 618, 624, 661, 680, 684, 691, 696, 698, 710], "highest_longitudinal_frequency_at_gamma_cm-1": 715, "frequencies_at_zone_boundary_cm-1": {"q = (0, 0, 1/2)": [43, 43, 51, 51, 115, 115, 127, 127, 198, 198, 208, 208, 241, 241, 274, 274, 285, 285, 323, 323, 358, 358, 372, 372, 400, 400, 405, 405, 420, 420, 502, 502, 510, 510, 535, 535, 545, 545, 549, 549, 565, 565, 587, 587, 619, 619, 666, 666, 685, 685, 697, 697, 698, 698], "q = (1/2, 1/2, 0)": [100, 103, 124, 126, 138, 147, 156, 174, 181, 188, 208, 224, 250, 263, 269, 285, 287, 298, 300, 317, 329, 339, 344, 348, 363, 375, 398, 409, 428, 451, 477, 495, 513, 523, 539, 542, 560, 562, 575, 580, 585, 587, 603, 603, 608, 628, 647, 660, 678, 682, 691, 694, 702, 704], "q = (1/2, 1/2, 1/2)": [100, 103, 126, 129, 130, 139, 160, 176, 186, 197, 207, 212, 252, 258, 269, 284, 290, 298, 307, 312, 328, 337, 353, 354, 360, 370, 400, 401, 438, 442, 483, 488, 516, 517, 537, 552, 557, 559, 575, 583, 590, 597, 600, 606, 608, 618, 646, 667, 678, 680, 682, 688, 705, 709], "q = (1, 0, 0) ≡ (0, 1, 0)": [106, 108, 114, 132, 141, 148, 152, 173, 187, 188, 206, 242, 249, 260, 262, 271, 276, 292, 301, 318, 330, 337, 337, 337, 348, 378, 408, 420, 437, 442, 477, 498, 512, 530, 536, 548, 551, 562, 567, 591, 592, 594, 596, 615, 620, 630, 632, 657, 673, 681, 687, 694, 702, 713], "q = (1, 0, 1/2) ≡ (0, 1, 1/2)": [112, 112, 122, 122, 142, 142, 164, 164, 189, 189, 220, 220, 256, 256, 262, 262, 291, 291, 311, 311, 327, 327, 338, 338, 364, 364, 411, 411, 443, 443, 486, 486, 520, 520, 546, 546, 560, 560, 581, 581, 591, 591, 596, 596, 622, 622, 652, 652, 681, 681, 689, 689, 705, 705]}, "dispersion_cm-1": {"(ζ, 0, 0)": {"ζ = 0": [0, 0, 0, 68, 82, 119, 127, 178, 178, 197, 202, 215, 220, 245, 254, 274, 297, 299, 323, 326, 357, 360, 378, 394, 397, 402, 403, 409, 412, 426, 498, 506, 506, 517, 518, 536, 541, 557, 557, 560, 573, 586, 587, 615, 618, 623, 661, 672, 680, 684, 691, 696, 698, 711], "ζ = 1/2*": [96, 110, 135, 140, 143, 151, 173, 175, 193, 198, 201, 209, 230, 233, 253, 276, 287, 289, 316, 326, 333, 339, 355, 364, 370, 373, 391, 402, 430, 452, 464, 480, 517, 535, 538, 541, 559, 560, 575, 577, 589, 598, 603, 605, 615, 618, 654, 661, 677, 678, 683, 693, 701, 710], "ζ = 1": [106, 108, 114, 132, 141, 148, 152, 173, 187, 188, 206, 242, 249, 260, 262, 271, 276, 292, 301, 318, 330, 337, 337, 337, 348, 378, 408, 420, 437, 442, 477, 498, 512, 530, 536, 548, 551, 562, 567, 591, 592, 594, 596, 615, 620, 630, 632, 657, 673, 681, 687, 694, 702, 713]}, "(0, ζ, 0)": {"ζ = 0": [0, 0, 0, 68, 82, 120, 126, 177, 178, 197, 202, 215, 220, 246, 255, 273, 297, 299, 323, 325, 359, 360, 378, 382, 395, 402, 403, 409, 413, 426, 498, 506, 514, 518, 526, 536, 547, 557, 558, 560, 568, 587, 587, 615, 618, 624, 661, 665, 680, 684, 691, 696, 707, 710], "ζ = 1/2*": [62, 69, 104, 110, 124, 144, 151, 153, 185, 197, 201, 205, 229, 233, 262, 269, 289, 296, 297, 320, 357, 358, 366, 369, 380, 386, 404, 415, 426, 429, 505, 511, 514, 526, 528, 534, 543, 558, 566, 571, 584, 591, 604, 606, 619, 619, 651, 664, 680, 683, 684, 692, 702, 714], "ζ = 1": [106, 108, 114, 132, 141, 148, 152, 173, 187, 188, 206, 242, 249, 260, 262, 271, 276, 292, 301, 318, 330, 337, 337, 337, 348, 378, 408, 420, 437, 442, 477, 498, 512, 530, 536, 548, 551, 562, 567, 591, 592, 594, 596, 615, 620, 630, 632, 657, 673, 681, 687, 694, 702, 713]}, "(0, 0, ζ)": {"ζ = 0": [0, 0, 0, 68, 82, 119, 136, 178, 180, 197, 202, 215, 240, 245, 254, 273, 297, 299, 323, 327, 357, 360, 360, 378, 394, 402, 403, 409, 412, 426, 498, 506, 506, 514, 518, 536, 541, 548, 557, 560, 561, 573, 587, 594, 615, 618, 661, 680, 683, 684, 691, 696, 698, 712], "ζ = 1/4*": [23, 24, 58, 62, 73, 121, 134, 160, 189, 195, 201, 218, 240, 243, 259, 276, 291, 293, 323, 326, 358, 359, 365, 376, 396, 401, 404, 407, 415, 424, 500, 504, 507, 513, 522, 539, 542, 547, 555, 555, 562, 568, 586, 591, 616, 619, 664, 676, 681, 684, 692, 696, 697, 708], "ζ = 1/2": [43, 43, 51, 51, 115, 115, 127, 127, 198, 198, 208, 208, 241, 241, 274, 274, 285, 285, 323, 323, 358, 358, 372, 372, 400, 400, 405, 405, 420, 420, 502, 502, 510, 510, 535, 535, 545, 545, 549, 549, 565, 565, 587, 587, 619, 619, 666, 666, 685, 685, 697, 697, 698, 698]}}, "density_of_states": {"bin_width_cm-1": 40, "percent_of_modes": [0, 1, 5, 6, 8, 5, 5, 7, 6, 7, 5, 2, 5, 9, 10, 6, 6, 9]}, "mean_frequency_cm-1": 413, "mean_frequency_by_element_cm-1": {"Cu": 178, "Fe": 352, "As": 291, "O": 482}, "debye_temperature_of_the_mean_frequency_K": 792, "widest_gap_cm-1": 0, "zero_point_energy_meV_per_atom": 76.8, "vibrational_free_energy_meV_per_atom": {"50 K": 77, "100 K": 76, "200 K": 69, "298 K": 57, "600 K": -17, "1000 K": -168}, "vibrational_entropy_J_per_K_mol_atoms": {"50 K": 0.7, "100 K": 3.1, "200 K": 9.4, "298 K": 15.6, "600 K": 30.0, "1000 K": 42.0}, "isochoric_heat_capacity_J_per_K_mol_atoms": {"50 K": 1.7, "100 K": 5.7, "200 K": 13.1, "298 K": 17.7, "600 K": 22.7, "1000 K": 24.1}, "isochoric_specific_heat_at_298_K_J_per_g_K": 0.55, "mean_on_site_force_constant_N_per_m": {"Cu": 143, "Fe": 513, "As": 494, "O": 245}, "rms_displacement_along_one_axis_at_298_K_Å": {"Cu": 0.079, "Fe": 0.06, "As": 0.061, "O": 0.074}, "rms_displacement_along_one_axis_at_0_K_Å": {"Cu": 0.042, "Fe": 0.035, "As": 0.033, "O": 0.052}, "rms_displacement_by_axis_at_298_K_Å": {"Cu": {"a": 0.092, "b": 0.065, "c": 0.081}, "Fe": {"a": 0.059, "b": 0.055, "c": 0.067}, "As": {"a": 0.06, "b": 0.056, "c": 0.067}, "O": {"a": 0.075, "b": 0.07, "c": 0.076}}}, "ground_state": {"method": "r²SCAN+U", "program": "dft", "energy_above_hull_meV_per_atom": 137, "magnetic_order": "antiferromagnetic", "kind_of_order_is_decided_in_this_method": false}, "notes_on_the_results": {"notes": ["The zone's boundary is listed only where a wave doubles the cell. The softest mode there has 35% of its kinetic energy on O, 30% on As, 20% on Fe and 15% on Cu.", "The spectrum has no gap wider than 6 cm⁻¹.", "The forces are those of its calculated antiferromagnetic order at 0 K.", "The remaining notes are on the crystal's structure and ground state.", "The crystal's relaxation began in space group P-31c with 18 atoms in the primitive cell, and didn't keep that symmetry.", "The magnetic order is undecided, since the order that was lowest in rougher runs has no final run on this structure.", "The pattern of the opposed spins is in doubt, since the order that was lowest in rougher runs seems to lack a change of structure by which the ground state gained.", "The crystal has moments on Cu, which has no U, and in our tests on such compounds the gap in r²SCAN+U was typically a third of HSE06's."]}, "run_times": {"this_property": ["r²SCAN+U single point, 134 runs (spin-polarised): from 34 s (36 atoms, 168 k-points) to 11 min (72 atoms, 84 k-points) on 16 vCPUs, summing to 8.3 h.", "PBEsol+U single point, 3 runs (36 atoms, spin-polarised): from 16 s (36 k-points) to 42 s (108 k-points) on 16 vCPUs (Intel Xeon), summing to 84 s.", "PBEsol+U search for the lowest filling of the orbitals (36 atoms, 12 k-points, spin-polarised, light settings): 3.7 min on 4 vCPUs (Intel Xeon).", "PBEsol+U relaxation (36 atoms, 36 k-points, spin-polarised, 7 steps): 17 s on 16 vCPUs (AMD EPYC).", "PBEsol+U single point with band energies, 3 runs (36 atoms, 108 k-points, spin-polarised): from 30 s (bands at 75 k-points) to 49 s (bands at 44 k-points) on 16 vCPUs, summing to 2.0 min.", "PBEsol+U DFPT permittivity and Born charges with their ground state (36 atoms, 72 k-points, further k-points of its own for the field's response, spin-polarised): 2.1 min on 16 vCPUs (AMD EPYC).", "phonopy, phonon spectrum and thermal properties from given force constants (18 atoms): 17 s on 4 vCPUs (Intel Xeon).", "phonopy, phonon density of states from given force constants (18 atoms): 7 s on 4 vCPUs (Intel Xeon).", "phonopy, phonon dispersion from given force constants (18 atoms): 2 s on 4 vCPUs (Intel Xeon).", "Together these used 135 vCPU-hours."]}}